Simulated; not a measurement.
{"formula": "BeSiAsP", "space_group": "Cc", "property": "Raman spectrum", "method": {"name": "harmonic modes at Γ, from force constants, Born charges and Raman tensors by perturbation theory in r²SCAN, with Placzek's formula for a powder's areas at 532 nm and 300 K, off resonance", "program": "The DFT code, with our own scripts for the modes, their symmetries and their areas", "known_error": "In our tests on 40 insulators, half of 110 measured Raman lines were met within 1.4%, and nine in ten within 7%; the line of largest area was the one that is measured strongest in 8 of 10 crystals (whose spectra we took from memory), and no efficiency was set against a measured one."}, "notes": ["Strongest means of largest area. Widths aren't calculated, and a narrow line may stand taller.", "Only a few kinds of bond are examined in naming a mode's motion, so it may also stretch others.", "The remaining notes are on the crystal's structure and ground state.", "The gap in r²SCAN is typically 20 to 30% too narrow, by our tests."], "caution": "Some of these results are doubtful; see the notes after them.", "values": {"lines_allowed_by_symmetry": 21, "strongest_line_cm-1": 278, "strongest_line_percent_of_area": 20, "strongest_line_efficiency_1e-9_per_cm_per_sr": 1300, "total_efficiency_1e-9_per_cm_per_sr": 6400, "lines": [{"frequency_cm-1": 147, "symmetry": "A″", "area_percent_of_strongest": 7, "kinetic_energy_and_motion": "As 74%"}, {"frequency_cm-1": 147, "symmetry": "A′", "area_percent_of_strongest": 7, "kinetic_energy_and_motion": "As 74%"}, {"frequency_cm-1": 184, "symmetry": "A″", "area_percent_of_strongest": 33, "kinetic_energy_and_motion": "As 81%"}, {"frequency_cm-1": 203, "symmetry": "A′", "area_percent_of_strongest": 30, "kinetic_energy_and_motion": "As 35%, P 35%, Si 28%"}, {"frequency_cm-1": 224, "symmetry": "A″", "area_percent_of_strongest": 17, "kinetic_energy_and_motion": "P 42%, Si 27%, As 22%"}, {"frequency_cm-1": 225, "symmetry": "A′", "area_percent_of_strongest": 47, "kinetic_energy_and_motion": "P 56%, As 19%, Be 15%"}, {"frequency_cm-1": 278, "symmetry": "A′", "area_percent_of_strongest": 100, "kinetic_energy_and_motion": "P 55%, As 31%"}, {"frequency_cm-1": 278, "symmetry": "A″", "area_percent_of_strongest": 2, "kinetic_energy_and_motion": "P 61%, As 28%"}, {"frequency_cm-1": 328, "symmetry": "A″", "area_percent_of_strongest": 7, "kinetic_energy_and_motion": "P 62%, As 18%, Si 17%"}, {"frequency_cm-1": 397, "symmetry": "A′", "area_percent_of_strongest": 17, "kinetic_energy_and_motion": "Si 75%, As 22%"}, {"frequency_cm-1": 405, "symmetry": "A″", "area_percent_of_strongest": "<1", "kinetic_energy_and_motion": "Si 79%, As 16%"}, {"frequency_cm-1": 441, "symmetry": "A′", "area_percent_of_strongest": 12, "kinetic_energy_and_motion": "Si 68%, P 22%"}, {"frequency_cm-1": 453, "symmetry": "A″", "area_percent_of_strongest": 9, "kinetic_energy_and_motion": "Si 54%, P 43%"}, {"frequency_cm-1": 460, "symmetry": "A″", "area_percent_of_strongest": 7, "kinetic_energy_and_motion": "Si 55%, P 23%, Be 21%"}, {"frequency_cm-1": 474, "symmetry": "A′", "area_percent_of_strongest": 8, "kinetic_energy_and_motion": "Si 45%, P 39%, Be 15%"}, {"frequency_cm-1": 508, "symmetry": "A′", "area_percent_of_strongest": 30, "kinetic_energy_and_motion": "Be 89%; stretches Be–As"}, {"frequency_cm-1": 515, "symmetry": "A″", "area_percent_of_strongest": 3, "kinetic_energy_and_motion": "Be 80%; stretches Be–As and Be–P"}, {"frequency_cm-1": 541, "symmetry": "A′", "area_percent_of_strongest": 80, "kinetic_energy_and_motion": "Be 74%; stretches Be–As"}, {"frequency_cm-1": 547, "symmetry": "A″", "area_percent_of_strongest": 48, "kinetic_energy_and_motion": "Be 80%; stretches Be–As and Be–P"}, {"frequency_cm-1": 580, "symmetry": "A′", "area_percent_of_strongest": 16, "kinetic_energy_and_motion": "Be 76%, P 21%; stretches Be–P"}, {"frequency_cm-1": 582, "symmetry": "A″", "area_percent_of_strongest": 9, "kinetic_energy_and_motion": "Be 86%; stretches Be–P"}], "optical_modes_by_where_symmetry_allows_them": {"Raman and infrared": "10A′ + 11A″"}, "mean_electronic_permittivity": 9.19}, "structure": {"cell": {"a": 7.39, "b": 7.39, "c": 6.372, "beta": 125.22}, "sites": [["Be", "4a", 0, 0.133, 0], ["Si", "4a", 0.0134, 0.3807, 0.4999], ["As", "4a", 0.1241, 0.1164, 0.7501], ["P", "4a", 0.1392, 0.3685, 0.2499]], "relaxed_in": "r²SCAN", "starting_structure": "a calculated one from the Open Quantum Materials Database"}, "ground_state": {"method": "r²SCAN", "program": "dft", "energy_above_hull_meV_per_atom": 4, "magnetic_order": "none"}, "notes_on_the_results": {"notes": ["The line at 541 cm⁻¹ is 80% as strong as the strongest, so a small error could make them change places.", "In the vibration at 278 cm⁻¹, with the largest move of an atom taken as 0.1 Å, the first-order changes of length include +0.04 Å for Be–P (2.18 Å long), +0.04 to +0.05 Å for Be–As (2.25 to 2.26 Å long), −0.03 Å for Si–P (2.26 Å long) and −0.06 Å for Si–As (2.35 Å long).", "With a least direct gap of only 1.35 eV in r²SCAN, the Raman strengths are rough, and in our test a gap of 1.2 eV gave ZnO the wrong strongest line. They grow fast as a gap narrows, so any error in the gap shows in them, and a laser of 2.33 eV that is near the real gap, or above it, gives other strengths, by resonance.", "Polar modes are given at their transverse frequencies, with only the Raman area that is scattered within about 15 cm⁻¹ of those. Their longitudinal and oblique waves scatter at other frequencies, up to 596 cm⁻¹, and are left out of the lines, the total and the shares.", "A separate calculation of its harmonic spectrum, by frozen waves, found no imaginary mode at its own wavevectors."]}, "run_times": {"this_property": ["r²SCAN DFPT Γ-point phonons, permittivity and Born charges with their ground state (8 atoms, 147 k-points, 686-point k-mesh for the density and further k-points of its own for the field's response): 75 s on 16 vCPUs (AMD EPYC).", "r²SCAN DFPT Raman tensors and χ⁽²⁾ with their ground state (8 atoms, 100 k-points, 900-point k-mesh for the density and further k-points of its own for the field's response): 6.0 min on 16 vCPUs (AMD EPYC).", "Together these used 1.9 vCPU-hours."]}}